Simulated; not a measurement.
{"series": "Responses to fields and strains: HfO2 with 1 X on cation sites and 1 anion vacancy, in a cell of 32 formula units, as a (111) film at -2% strain", "what_changes": "the element X", "about": "These values are gathered from the members' own records, and the series may have further members that aren't given here. A pair of members is compared in the methods that have both. The methods disagree on it if two put it in opposite orders, each by more than any stated margin, and it's otherwise too close to tell if one is within that margin. Signs are counted likewise. A percentage is null where the mean size is within the margin. Agreement between methods doesn't show that they're right.", "quantities": [{"quantity": "the polar phase's static permittivity normal to the film", "methods_and_checks": ["DFT, for one domain at 0 K, from structures that the learned potential PET-MAD proposed. Each functional has its own relaxations. Against measurements, the static permittivity of stress-free cells in r²SCAN+rVV10 had errors of −31 to +145% (8 values) in HfO2 and its alloys and −11 to +27% (6 values) in ZrO2 and its alloys."], "members": [{"member": "Sr", "r²SCAN+rVV10": 21.7, "r²SCAN": 22.6, "PBEsol": 23.2, "LDA": 21.9}, {"member": "Mg", "r²SCAN+rVV10": 21.4, "r²SCAN": 22.1, "PBEsol": 22.8, "LDA": 21.5}, {"member": "Ca", "r²SCAN+rVV10": 21.7, "r²SCAN": 22.5, "PBEsol": 23.1, "LDA": 21.8}, {"member": "Ba", "r²SCAN+rVV10": 21.8, "r²SCAN": 22.6, "PBEsol": 23.2, "LDA": 21.9}, {"member": "Be", "r²SCAN+rVV10": 21.3, "r²SCAN": 22.0, "PBEsol": 22.7, "LDA": 21.5}], "agreement": {"margin": 0.2, "all methods": {"on_each_member's_sign": {"agree": 5, "disagree": 0}, "on_each_pair's_order": {"agree": 6, "disagree": 0, "too_close_to_tell": 4}}, "r²SCAN against r²SCAN+rVV10": {"on_each_member's_sign": {"agree": 5, "disagree": 0}, "on_each_pair's_order": {"agree": 6, "disagree": 0, "too_close_to_tell": 4}, "mean_difference": 0.78, "mean_absolute_difference_as_percent_of_the_mean_size": 3.6, "mean_absolute_difference_in_changes_between_members_as_percent_of_their_mean_size": 38.5}, "PBEsol against r²SCAN+rVV10": {"on_each_member's_sign": {"agree": 5, "disagree": 0}, "on_each_pair's_order": {"agree": 6, "disagree": 0, "too_close_to_tell": 4}, "mean_difference": 1.42, "mean_absolute_difference_as_percent_of_the_mean_size": 6.6, "mean_absolute_difference_in_changes_between_members_as_percent_of_their_mean_size": 15.4}, "LDA against r²SCAN+rVV10": {"on_each_member's_sign": {"agree": 5, "disagree": 0}, "on_each_pair's_order": {"agree": 6, "disagree": 0, "too_close_to_tell": 4}, "mean_difference": 0.14, "mean_absolute_difference_as_percent_of_the_mean_size": 0.6, "mean_absolute_difference_in_changes_between_members_as_percent_of_their_mean_size": 23.1}}}, {"quantity": "the polar phase's e33, in C/m²", "methods_and_checks": ["DFT, for one domain at 0 K, from structures that the learned potential PET-MAD proposed. Each functional has its own relaxations. Signs are for an axis along the polarisation, as counted from the fluorite structure. This quantity wasn't checked against measurements in HfO2 or ZrO2."], "members": [{"member": "Sr", "r²SCAN+rVV10": -1.85, "r²SCAN": -1.61, "PBEsol": -1.75, "LDA": -2.02}, {"member": "Mg", "r²SCAN+rVV10": -1.61, "r²SCAN": -1.42, "PBEsol": -1.54, "LDA": -1.76}, {"member": "Ca", "r²SCAN+rVV10": -1.69, "r²SCAN": -1.47, "PBEsol": -1.59, "LDA": -1.82}, {"member": "Ba", "r²SCAN+rVV10": -1.92, "r²SCAN": -1.66, "PBEsol": -1.84, "LDA": -2.16}, {"member": "Be", "r²SCAN": -1.73, "PBEsol": -1.86, "LDA": -2.07}]}, {"quantity": "the polar phase's d33 with its plane clamped, in pm/V", "methods_and_checks": ["DFT, for one domain at 0 K, from structures that the learned potential PET-MAD proposed. Each functional has its own relaxations. Signs are for an axis along the polarisation, as counted from the fluorite structure. This quantity wasn't checked against measurements in HfO2 or ZrO2."], "members": [{"member": "Sr", "r²SCAN+rVV10": -3.32, "r²SCAN": -3.69, "PBEsol": -3.49, "LDA": -3.08}, {"member": "Mg", "r²SCAN+rVV10": -2.55, "r²SCAN": -2.85, "PBEsol": -2.62, "LDA": -2.24}, {"member": "Ca", "r²SCAN+rVV10": -3.05, "r²SCAN": -3.34, "PBEsol": -3.1, "LDA": -2.71}, {"member": "Ba", "r²SCAN+rVV10": -3.17, "r²SCAN": -3.56, "PBEsol": -3.33, "LDA": -2.95}, {"member": "Be", "r²SCAN": -2.58, "PBEsol": -2.42, "LDA": -2.15}]}, {"quantity": "the monoclinic phase's static permittivity normal to the film, with its long axis (when stress-free) at about 55° to the film's normal, its twofold axis at about 55° to the film's normal and the normal within its acute angle", "methods_and_checks": ["DFT, for one domain at 0 K, from structures that the learned potential PET-MAD proposed. Each functional has its own relaxations. Against measurements, the static permittivity of stress-free cells in r²SCAN+rVV10 had errors of −31 to +145% (8 values) in HfO2 and its alloys and −11 to +27% (6 values) in ZrO2 and its alloys."], "members": [{"member": "Sr", "note": "In every method the monoclinic cell lies 34 to 44% of the way from the pure phase to the tetragonal phase, so its permittivity can be far from an undistorted one's.", "r²SCAN+rVV10": 21.9, "r²SCAN": 20.9, "PBEsol": 22.0, "LDA": 23.0}, {"member": "Mg", "note": "In every method the monoclinic cell lies 29 to 34% of the way from the pure phase to the tetragonal phase, so its permittivity can be far from an undistorted one's.", "r²SCAN+rVV10": 19.3, "r²SCAN": 19.5, "PBEsol": 20.0, "LDA": 19.5}, {"member": "Ca", "note": "In every method the monoclinic cell lies 32 to 39% of the way from the pure phase to the tetragonal phase, so its permittivity can be far from an undistorted one's.", "r²SCAN+rVV10": 19.7, "r²SCAN": 19.7, "PBEsol": 20.3, "LDA": 19.9}, {"member": "Ba", "note": "In every method the monoclinic cell lies 35 to 44% of the way from the pure phase to the tetragonal phase, so its permittivity can be far from an undistorted one's.", "r²SCAN+rVV10": 26.7, "r²SCAN": 27.6, "PBEsol": 30.9, "LDA": 28.9}, {"member": "Be", "note": "In every method the monoclinic cell lies 30 to 32% of the way from the pure phase to the tetragonal phase, so its permittivity can be far from an undistorted one's.", "r²SCAN+rVV10": 20.3, "r²SCAN": 20.8, "PBEsol": 21.4, "LDA": 20.2}], "agreement": {"margin": 0.3, "all methods": {"on_each_member's_sign": {"agree": 5, "disagree": 0}, "on_each_pair's_order": {"agree": 7, "disagree": 0, "too_close_to_tell": 3}}, "r²SCAN against r²SCAN+rVV10": {"on_each_member's_sign": {"agree": 5, "disagree": 0}, "on_each_pair's_order": {"agree": 8, "disagree": 0, "too_close_to_tell": 2}, "mean_difference": 0.12, "mean_absolute_difference_as_percent_of_the_mean_size": 2.4, "mean_absolute_difference_in_changes_between_members_as_percent_of_their_mean_size": 25.3}, "PBEsol against r²SCAN+rVV10": {"on_each_member's_sign": {"agree": 5, "disagree": 0}, "on_each_pair's_order": {"agree": 9, "disagree": 0, "too_close_to_tell": 1}, "mean_difference": 1.34, "mean_absolute_difference_as_percent_of_the_mean_size": 6.2, "mean_absolute_difference_in_changes_between_members_as_percent_of_their_mean_size": 51.2}, "LDA against r²SCAN+rVV10": {"on_each_member's_sign": {"agree": 5, "disagree": 0}, "on_each_pair's_order": {"agree": 9, "disagree": 0, "too_close_to_tell": 1}, "mean_difference": 0.72, "mean_absolute_difference_as_percent_of_the_mean_size": 3.5, "mean_absolute_difference_in_changes_between_members_as_percent_of_their_mean_size": 32.4}}}, {"quantity": "the tetragonal phase's static permittivity normal to the film, with its fourfold axis at about 55° to the film's normal", "methods_and_checks": ["DFT, for one domain at 0 K, from structures that the learned potential PET-MAD proposed. Each functional has its own relaxations. Against measurements, the static permittivity of stress-free cells in r²SCAN+rVV10 had errors of −31 to +145% (8 values) in HfO2 and its alloys and −11 to +27% (6 values) in ZrO2 and its alloys."], "members": [{"member": "Mg", "note": "In every method the tetragonal cell has distorted with the cell's own period, and only 37 to 48% of the Hf and Zr that could have eight bonds keep them. That can halve its permittivity. The tetragonal phase's ions don't respond linearly to fields of ±1 MV/cm in r²SCAN+rVV10, so its linear values may hold only for much smaller ones.", "r²SCAN+rVV10": 48.0, "r²SCAN": 34.9, "PBEsol": 39.8, "LDA": 29.8}, {"member": "Ca", "note": "In every method the tetragonal cell has distorted with the cell's own period, and only 7 to 22% of the Hf and Zr that could have eight bonds keep them. That can halve its permittivity. The tetragonal phase's atoms moved further after its cell was relaxed, which leaves a stress of 1.3 GPa in PBEsol.", "r²SCAN+rVV10": 36.2, "r²SCAN": 50.2, "LDA": 35.2}, {"member": "Ba", "note": "In every method the tetragonal cell has distorted with the cell's own period, and only 33 to 41% of the Hf and Zr that could have eight bonds keep them. That can halve its permittivity.", "r²SCAN+rVV10": 27.8, "r²SCAN": 28.8, "PBEsol": 29.4, "LDA": 27.9}, {"member": "Be", "note": "In every method the tetragonal cell has distorted with the cell's own period, and only 37% of the Hf and Zr that could have eight bonds keep them. That can halve its permittivity.", "r²SCAN+rVV10": 29.3, "r²SCAN": 29.8, "PBEsol": 31.2, "LDA": 29.8}]}]}